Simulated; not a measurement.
{"material": "amorphous SiO₂/largely crystalline HfO₂ with an oxide layer of 50% Be and 50% Tm", "family": "dipole layers between amorphous silica and largely crystalline hafnia", "design": {"dopant": "Be", "codopant": "Tm", "share": 50}, "added_cations_1e14_per_cm2": {"Be": 3.63, "Tm": 3.63}, "method": "Learned potentials made this structure. NEP89 quenched the two films, and PET-MAD relaxed them, and then, with every mass set to 25 u, melted the middle of the stack at 5000 K, held it at 3200 K for 4.5 ps, cooled it to 1400 K in 9 ps and then to 100 K, and relaxed it. r²SCAN in our DFT code at 500 eV (PAW, Γ point, dipole correction) then relaxed it for up to 12 steps, towards 0.12 eV/Å. Atoms tagged 0 stayed where the potentials put them, and those tagged 2 moved as one body. The undoped stacks' and crystalline oxides' values were calculated beforehand in our DFT code, with the same PAW files. A threshold shift is the vacuum step of a blank, which is the same stack with a layer of HfO₂, less this stack's. The learned potential is poor for open 4f shells, so it melted Lu in place of Tm, and only the DFT relaxation tells the two apart. There Tm is trivalent, with its 4f electrons held in the core, so their levels are left out of the gap.", "check_against_measurements": "This method missed its check: for six elements, differences between mean shifts were 0.32 V off, where 0.25 was allowed and predicting no change gives 0.44. That supports a large change's direction, and not its size. The other quantities are unchecked. No measured shift was compared for Be. No measured shift was compared for Tm.", "limits": "There is no silicon channel, gate metal or fixed charge, and the layer was put at the interface by hand. The potentials have no explicit long-range electrostatics. PET-MAD's energies favour large dipoles more than r²SCAN's do, so it probably exaggerates differences between layers. The slab's free faces can set its gap. The melt's height is fixed by an assumed volume for each oxide, which the added thickness mostly repeats.", "note": "This is one small glass. Its step scatters from glass to glass by 0.6 to 1.2 V, depending on the layer, so only the mean of many is a prediction. A state's shares are as our DFT code divides it among the atoms, and another division would give other shares.", "caution": "Some of these results are doubtful; see the notes after them.", "zero_of_the_shifts": "The blank only adds HfO₂ to HfO₂, which should shift nothing, yet its vacuum step lies 0.26 ± 0.05 V from that of the stack with no layer, for an unknown cause. So the zero of these shifts is unsure by about that much, and those from the blank were mostly more negative than the measured ones. This layer's mean shift is negative from the blank and positive from the stack with no layer, so the calculation doesn't show which way it moves a threshold.", "threshold_shift_of_all_cells_V": {"mean": -0.06, "standard_error": 0.083, "cells": 127, "mean_from_the_stack_with_no_layer": 0.203}, "r2SCAN": {"vacuum_step_hafnia_less_silica_eV": -2.111, "slab_gap_eV": 3.657, "highest_filled_state_shares": {"O": 0.94, "Si": 0.0, "Hf": 0.06, "Tm": 0.0, "Be": 0.0}, "lowest_empty_state_shares": {"O": 0.4, "Si": 0.0, "Hf": 0.59, "Tm": 0.0, "Be": 0.0}, "threshold_shift_V": 0.816, "largest_force_left_eV_per_angstrom": 0.64, "dopants": {"Be": {"effective_coordination_number": 3.22, "oxygen_bond_angstrom": 1.578, "share_of_its_oxygens_on_Si": 0.57, "share_of_its_oxygens_on_Hf": 0.64}, "Tm": {"effective_coordination_number": 5.1, "oxygen_bond_angstrom": 2.186, "share_of_its_oxygens_on_Si": 0.37, "share_of_its_oxygens_on_Hf": 0.74}}, "Si_O_Si_bridges": 40, "oxygens_on_one_Si": 16, "O_O_bonds": 0}, "structure_from_the_learned_potentials": {"cell_angstrom": [10.5, 10.5, 28.0], "elements": "O O Si O O O O Si O O O Si O O O Si O Si Si O O O O O O O Si O Si Si O O O Si O O Si O Si O Si O O O O Si O O Si O Si O O O O Si O O Si O O Si Si O O Si Si O Si Si O O O O Hf O O O O O O O O O Hf Hf O Hf Hf O O Hf O Hf O O O Hf O Hf Hf O O O O O O Hf Hf O O O Hf Hf O O Hf O Hf O O Hf O O O Hf O O O O Hf Hf O Hf O O O Hf O O O O Hf Hf O O Tm Be O Be O Tm O O O O Tm Be Be O O Tm", "tags": "100010011000011001001011001001101010111110011001111100111000010011110011221211122212221211122112112121212221221112121211222212211112221121112121111111111111111111", "positions_angstrom": [[6.465, 8.998, 9.802], [10.329, 9.98, 5.312], [3.38, 1.358, 6.015], [6.757, 5.049, 8.209], [0.476, 9.235, 9.915], [6.169, 8.656, 5.512], [4.841, 9.188, 7.694], [1.666, 7.477, 12.788], [3.24, 4.562, 13.871], [3.032, 5.545, 5.087], [8.821, 7.913, 5.388], [7.364, 7.682, 6.056], [7.902, 3.769, 6.24], [8.741, 7.819, 10.193], [0.408, 2.077, 10.501], [0.332, 0.782, 6.131], [10.494, 8.426, 7.42], [4.116, 2.068, 9.063], [10.331, 9.633, 8.51], [9.469, 2.91, 8.236], [6.374, 4.761, 10.742], [4.723, 3.605, 8.836], [4.476, 6.136, 9.601], [5.103, 0.754, 9.407], [10.488, 4.592, 6.532], [1.016, 7.548, 5.121], [10.323, 3.333, 9.592], [3.54, 8.05, 5.75], [9.413, 3.357, 6.676], [4.114, 7.267, 10.749], [9.428, 4.086, 10.724], [0.295, 0.471, 7.734], [0.699, 4.147, 12.731], [10.304, 8.426, 5.79], [2.826, 7.012, 11.716], [1.853, 0.997, 5.695], [9.924, 8.639, 11.066], [5.435, 7.32, 11.708], [2.512, 10.497, 13.611], [8.841, 5.525, 12.799], [1.663, 4.677, 13.955], [9.912, 2.078, 5.808], [6.963, 6.157, 5.752], [8.907, 2.893, 13.089], [0.891, 4.452, 8.999], [3.625, 4.202, 5.853], [1.872, 6.428, 7.253], [0.283, 7.61, 11.953], [7.846, 8.576, 9.041], [3.952, 8.77, 10.091], [5.571, 4.887, 9.362], [1.171, 3.677, 15.234], [3.558, 1.579, 7.622], [3.666, 2.724, 5.164], [9.433, 0.964, 14.675], [5.034, 9.649, 9.235], [7.178, 7.022, 15.304], [4.324, 0.111, 5.548], [2.386, 6.914, 5.769], [5.187, 4.408, 6.221], [7.48, 7.823, 7.655], [5.728, 0.041, 13.712], [4.714, 9.126, 6.093], [2.556, 3.998, 7.077], [9.359, 9.886, 11.874], [7.582, 8.271, 14.299], [9.59, 4.188, 12.355], [1.377, 6.342, 13.96], [6.7, 4.818, 6.598], [1.29, 4.928, 7.488], [6.134, 10.057, 12.26], [8.72, 9.884, 8.689], [6.359, 5.786, 22.849], [1.109, 8.54, 21.088], [1.089, 8.618, 18.61], [1.101, 5.812, 20.897], [9.822, 4.321, 19.32], [0.984, 3.179, 17.805], [2.426, 6.962, 18.672], [4.613, 8.542, 21.076], [4.612, 0.566, 20.891], [6.36, 0.536, 22.844], [7.466, 7.858, 12.754], [2.857, 5.787, 22.842], [9.862, 9.66, 21.386], [8.108, 1.823, 22.481], [3.422, 1.549, 18.036], [8.108, 7.072, 22.478], [8.183, 7.285, 19.139], [3.777, 3.321, 16.33], [6.439, 3.5, 16.681], [4.609, 1.824, 22.475], [4.608, 3.29, 21.086], [7.981, 3.846, 18.078], [8.175, 5.826, 17.781], [9.859, 8.224, 22.913], [3.155, 4.506, 19.085], [6.13, 7.932, 16.887], [6.357, 8.227, 22.9], [1.033, 5.249, 18.683], [4.609, 7.076, 22.47], [6.535, 9.908, 19.242], [6.357, 2.977, 22.91], [4.758, 9.279, 17.141], [1.105, 3.287, 21.085], [9.856, 5.782, 22.849], [8.115, 8.536, 21.088], [7.93, 2.16, 15.196], [9.854, 4.406, 21.378], [9.856, 2.975, 22.906], [6.09, 7.281, 18.881], [9.082, 3.552, 16.344], [4.291, 6.254, 18.833], [2.856, 4.408, 21.378], [4.829, 6.254, 16.868], [2.862, 8.226, 22.899], [4.837, 3.129, 18.042], [9.862, 0.534, 22.857], [4.623, 10.486, 18.697], [0.397, 5.506, 16.853], [2.856, 2.976, 22.905], [2.862, 9.659, 21.374], [8.115, 0.561, 20.9], [4.61, 5.812, 20.893], [7.79, 0.792, 16.731], [1.107, 1.823, 22.477], [2.864, 0.535, 22.842], [5.963, 1.615, 18.495], [0.424, 8.457, 16.793], [6.25, 4.755, 13.713], [6.923, 5.803, 12.312], [6.359, 4.408, 21.38], [8.105, 3.283, 21.086], [1.106, 7.074, 22.477], [8.72, 1.924, 18.711], [10.098, 9.921, 19.267], [8.106, 5.811, 20.896], [0.11, 1.535, 19.007], [2.806, 9.625, 19.279], [0.727, 0.727, 17.348], [1.104, 0.565, 20.896], [1.79, 0.833, 12.372], [6.366, 9.659, 21.375], [2.157, 2.084, 16.417], [2.042, 8.925, 13.461], [1.958, 0.733, 14.954], [9.443, 6.948, 16.232], [0.125, 3.988, 16.413], [10.221, 7.104, 19.056], [6.378, 8.638, 11.821], [6.339, 1.438, 14.236], [4.853, 4.751, 15.165], [6.142, 4.375, 19.167], [6.392, 9.338, 14.752], [4.111, 0.049, 13.784], [3.054, 2.098, 10.227], [10.089, 1.135, 12.627], [7.354, 0.828, 18.347], [1.865, 1.657, 10.964], [9.075, 8.613, 14.795], [8.13, 8.395, 17.44], [9.565, 10.132, 16.305]]}, "structure_after_r2SCAN": {"cell_angstrom": [10.5, 10.5, 28.0], "elements": "O O Si O O O O Si O O O Si O O O Si O Si Si O O O O O O O Si O Si Si O O O Si O O Si O Si O Si O O O O Si O O Si O Si O O O O Si O O Si O O Si Si O O Si Si O Si Si O O O O Hf O O O O O O O O O Hf Hf O Hf Hf O O Hf O Hf O O O Hf O Hf Hf O O O O O O Hf Hf O O O Hf Hf O O Hf O Hf O O Hf O O O Hf O O O O Hf Hf O Hf O O O Hf O O O O Hf Hf O O Tm Be O Be O Tm O O O O Tm Be Be O O Tm", "tags": "100010011000011001001011001001101010111110011001111100111000010011110011221211122212221211122112112121212221221112121211222212211112221121112121111111111111111111", "positions_angstrom": [[6.428, 8.932, 9.783], [10.329, 9.98, 5.312], [3.38, 1.358, 6.015], [6.757, 5.049, 8.209], [0.457, 9.269, 9.931], [6.169, 8.656, 5.512], [4.841, 9.188, 7.694], [1.608, 7.579, 12.674], [3.098, 4.49, 13.564], [3.032, 5.545, 5.087], [8.821, 7.913, 5.388], [7.364, 7.682, 6.056], [7.902, 3.769, 6.24], [8.759, 7.806, 10.126], [0.344, 2.241, 10.468], [0.332, 0.782, 6.131], [10.494, 8.426, 7.42], [4.11, 2.074, 9.055], [10.331, 9.633, 8.51], [9.469, 2.91, 8.236], [6.318, 4.84, 10.771], [4.723, 3.605, 8.836], [4.434, 6.138, 9.513], [5.1, 0.759, 9.398], [10.488, 4.592, 6.532], [1.016, 7.548, 5.121], [10.289, 3.462, 9.528], [3.54, 8.05, 5.75], [9.413, 3.357, 6.676], [3.991, 7.246, 10.649], [9.326, 4.336, 10.486], [0.295, 0.471, 7.734], [0.555, 4.379, 12.469], [10.304, 8.426, 5.79], [2.631, 7.042, 11.514], [1.853, 0.997, 5.695], [9.834, 8.706, 11.034], [5.23, 7.263, 11.709], [2.351, 10.624, 13.493], [8.715, 5.732, 12.64], [1.546, 4.784, 13.705], [9.912, 2.078, 5.808], [6.963, 6.157, 5.752], [8.712, 3.126, 12.723], [0.925, 4.507, 9.001], [3.625, 4.202, 5.853], [1.872, 6.428, 7.253], [0.146, 7.739, 12.017], [7.842, 8.575, 9.02], [3.9, 8.767, 10.032], [5.554, 4.902, 9.346], [0.903, 3.861, 14.957], [3.558, 1.579, 7.622], [3.666, 2.724, 5.164], [9.244, 1.355, 14.349], [5.004, 9.657, 9.224], [6.761, 7.111, 14.774], [4.324, 0.111, 5.548], [2.386, 6.914, 5.769], [5.187, 4.408, 6.221], [7.48, 7.823, 7.655], [5.506, 0.191, 13.347], [4.714, 9.126, 6.093], [2.556, 3.998, 7.077], [9.188, 9.993, 11.718], [7.306, 8.43, 13.927], [9.463, 4.429, 12.095], [1.423, 6.437, 13.838], [6.7, 4.818, 6.598], [1.29, 4.928, 7.488], [5.743, 10.024, 11.939], [8.707, 9.896, 8.68], [5.857, 6.123, 22.482], [0.607, 8.877, 20.721], [0.614, 8.938, 18.256], [0.599, 6.149, 20.53], [9.342, 4.68, 18.945], [0.535, 3.445, 17.504], [1.962, 7.26, 18.293], [4.111, 8.879, 20.71], [4.11, 0.904, 20.525], [5.858, 0.873, 22.477], [7.343, 7.985, 12.399], [2.355, 6.124, 22.476], [9.36, 9.997, 21.019], [7.606, 2.16, 22.114], [3.009, 1.764, 17.784], [7.606, 7.409, 22.112], [7.577, 7.921, 18.741], [3.392, 3.586, 16.148], [6.012, 3.754, 16.442], [4.107, 2.162, 22.108], [4.106, 3.628, 20.719], [7.594, 4.355, 17.672], [7.656, 6.291, 17.422], [9.357, 8.562, 22.546], [2.636, 4.789, 18.773], [5.633, 8.093, 16.356], [5.855, 8.564, 22.533], [0.59, 5.566, 18.342], [4.107, 7.414, 22.103], [5.943, 9.798, 19.004], [5.855, 3.314, 22.543], [4.326, 9.475, 16.696], [0.603, 3.625, 20.718], [9.354, 6.12, 22.482], [7.613, 8.874, 20.721], [7.644, 2.664, 14.563], [9.352, 4.744, 21.012], [9.354, 3.312, 22.539], [5.588, 7.461, 18.379], [8.698, 4.007, 15.944], [3.817, 6.472, 18.402], [2.354, 4.745, 21.012], [4.345, 6.446, 16.404], [2.36, 8.563, 22.533], [4.457, 3.289, 17.812], [9.36, 0.871, 22.491], [4.218, 10.607, 18.312], [0.088, 5.778, 16.48], [2.354, 3.313, 22.539], [2.36, 9.996, 21.008], [7.613, 0.898, 20.534], [4.108, 6.149, 20.526], [7.433, 1.272, 16.142], [0.605, 2.16, 22.111], [2.362, 0.872, 22.475], [5.584, 1.689, 18.067], [0.034, 8.814, 16.43], [6.384, 4.5, 13.727], [6.785, 5.854, 12.367], [5.857, 4.745, 21.013], [7.604, 3.62, 20.719], [0.604, 7.411, 22.11], [8.261, 2.34, 18.269], [9.54, 10.204, 18.906], [7.604, 6.148, 20.53], [-0.376, 1.876, 18.666], [2.342, 9.898, 18.916], [0.284, 0.999, 17.079], [0.602, 0.902, 20.53], [1.616, 0.907, 12.246], [5.864, 9.997, 21.008], [1.784, 2.288, 16.194], [2.067, 9.008, 13.332], [1.744, 0.829, 14.828], [9.114, 7.235, 16.029], [-0.217, 4.275, 16.054], [9.667, 7.456, 18.556], [6.172, 8.633, 11.529], [6.266, 1.565, 13.653], [4.663, 4.79, 14.935], [5.664, 4.665, 18.828], [6.121, 9.49, 14.419], [3.931, 0.365, 13.631], [3.019, 2.106, 10.191], [9.922, 1.294, 12.352], [7.066, 1.548, 17.569], [1.791, 1.755, 10.905], [8.745, 8.806, 14.499], [7.568, 8.785, 16.945], [9.124, 10.472, 15.891]]}, "notes_on_the_results": {"known_limit": "Where our DFT code holds a lanthanide's 4f shell in the core, it uses pslibrary's PAW files with an added f projector. That projector was set by agreement with VASP, so a repeat in VASP isn't wholly independent. "}, "run_times": ["melt and quench of 2 cells with the learned potential PET-MAD, 64 runs (162 atoms): 2,083 to 5,245 s each on 4 vCPUs (AMD EPYC, Intel Xeon).", "r²SCAN relaxation in our DFT code, 128 runs (162 atoms): 116 to 1,040 s each on 16 vCPUs (AMD EPYC, Intel Xeon).", "HSE06 single point in our DFT code, 4 runs (162 atoms): 441 to 1,067 s each on 16 vCPUs (AMD EPYC, Intel Xeon)."]}